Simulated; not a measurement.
{"title": "Selective deposition: a molecule's loss from a full layer of BuSH [butanethiol] on bare W(110), by H₂ [hydrogen]", "notation": "A star marks what is bound to the surface. Where an atom or a bond is called the face's, it may be the layer's.", "scope": "Only a few sorts of loss were searched, and “the by-product” is whatever leaves the layer. The co-reactant has to react within the layer. Any that splits elsewhere on the metal and diffuses in is left out. No other isomer of what leaves was searched.", "series": [{"series": "Selective deposition: a molecule's loss from a layer of BuSH [butanethiol] on each surface, by H₂ [hydrogen]", "what_changes": "the surface"}, {"series": "Selective deposition: a molecule's loss from a layer of each inhibitor on bare W(110), by H₂ [hydrogen]", "what_changes": "the inhibitor"}, {"series": "Selective deposition: a molecule's loss from a layer of BuSH [butanethiol] on bare W(110), by each co-reactant", "what_changes": "the co-reactant"}], "method": {"slab": "The slab was cut from the bulk crystal, with 4 atomic layers. The lowest 2 are held at the bulk's places. Its pattern was then repeated in a wider cell. It carries a layer of C₄H₉S from BuSH, held by S–W bonds (BuSH → C₄H₉S* + ½ H₂), with 9 in the cell, or 6.1 per nm². Learned potentials proposed that packing, and it's full by our own criterion. For each sort of loss up to three molecules were tried, from the half that the potential finds better held (or the nearest pairs, for a disulfide), and the easiest is given. A weaker one may go sooner, and the last ones later. For this record DFT relaxed all but the 42 held atoms of the slab's 210 (W₈₄C₃₆H₈₁S₉), in a periodic cell of 12.94 by 12.94 Å at 118° (1.48 nm²) that is 30 Å high.", "dft": "Plane-wave PAW DFT, with a cutoff of 510 eV (around which the plane waves fade out), a 2×2 mesh of k-points shifted from Γ by 0.5 and 0.5 of a step, Gaussian smearing of 0.2 eV and a dipole correction. Each gas is one molecule in a box, at the same cutoff. Structures were converged on r²SCAN+rVV10's own forces, to 0.03 eV/Å unless a doubt says otherwise, by our optimiser, in which a learned potential only chooses the next point. Each energy is then a single point with a search for lower electronic states, magnetic ones included. The values in optB88-vdW, rev-vdW-DF2 and RPBE are such single points on r²SCAN+rVV10's structures, and not those methods' own minima or saddles. RPBE has no dispersion term, so can put a state that dispersion binds, as it does a large adsorbed molecule, far too high.", "search_for_poses": "The bound state is the lowest unreacted one that the searches for reactions met, so only places near the reacting sites were tried.", "search_for_reactions": "The sorts of reaction were chosen by rule, from the molecule's groups and the face's sites. Each was searched with the potential PET-MAD (PET-MAD-S 1.6, learned from r²SCAN without spin), with D3(BJ) added, from many docked starts at a few sites of each kind, by climbing from half-made bonds and by driving them. DFT followed the likeliest paths of the likeliest sorts, going by their tops and by how firmly their products are held. A product is its own path's, and a lower one may lie at another site. A saddle has a negative curvature in DFT, and was followed down on both sides. No barrier was searched for between the gas, the bound state and a path's own start. A lower path, or another reaction altogether, may exist.", "warnings": "The optimiser's points go through the program's interface for dynamics, which can warn of a trajectory's energy whenever the search jumps to an unrelated structure. A real change of electronic state at a given structure shows against its single point, and is then listed as a doubt.", "states": "All of these are r²SCAN+rVV10's, unless a key names another method. An atom's number is its place in the cell, and a bonded neighbour is any atom within about 1.3 times the sum of the covalent radii, which at a saddle can be a mere contact. Energies count from the surface before the step, with any arriving gas far away. An imaginary wavenumber is from DFT's curvature along a direction that the optimiser's model gave, so its size is a lower limit. Where a molecule has no bound empty level, its LUMO is a state of its box. The dipole is the whole cell's, and is positive where its positive end is on top. Lists of vibrations hold the other atoms still, and so can give a smaller imaginary one. Positions are those of the molecule and the atoms that hold it, with the vacuum along +z."}, "known_errors": ["This method's transition states missed our check against measurements: r²SCAN+rVV10 put 18 of 19, mostly of small molecules on silicon and metals, lower against the gas than experiments do, and was off by 0.38 eV on average (76% of their mean size, or 3.7 decades in a rate at 250 °C), and rev-vdW-DF2 by 0.30 eV (59%). A second check judged r²SCAN+rVV10's mean errors by pass marks that we fixed beforehand. Its measurements are mostly of small molecules, and its desorptions mostly of weakly bound ones, near 200 K. The 55 free-energy barriers to desorption from metals were 22% off, mostly too high, which passes, but is no better than guessing one value for all (rev-vdW-DF2 was 30% off, mostly too low, and misses). Without Au and Ag r²SCAN+rVV10's error is 32%, which would miss. The 31 on bare oxides and graphite were 18% off, which passes (rev-vdW-DF2 was 29% off, and misses). The 20 prefactors of desorption were 1.5 decades off, mostly too high, which only just passes, but is no better than guessing one value for all. The 16 free-energy barriers to a first reaction on metals were 26% off, mostly too low, which misses (rev-vdW-DF2 was 26% off, mostly too low, and misses). The 14 free-energy barriers to a layer's decomposition on metals were 51% off, mostly too high, which misses, and is no better than guessing one value for all (rev-vdW-DF2 was 50% off, and misses). The worst was four times too high, in a perfect layer that left its fragments no free site, and 3 more layers gave no value. The 10 chances that a precursor reacts at a collision were 4.2 decades off, too high in 8, which misses, and is no better than guessing one value for all (rev-vdW-DF2 was 4.0 decades off, too high in 8, and misses). About half of those references are our estimates from the dose that saturates a face, whereas the calculation is for its best site. The 12 chances that H₂ or CH₄ reacts at a collision with a metal were 1.6 decades off, too high in 12, which passes (rev-vdW-DF2 was 1.0 decades off, too high in 10, and passes). The 43 full layers' densities were 27% off, which misses. On metals the outcome was right for 42 of 43 molecules that react on heating, and 18 of 27 that leave whole, which misses. Another 5 of its slowest cases hadn't ended. No rate was checked for a precursor of Mo, Ru or Hf, on a native oxide, or for any precursor on a layer.", "Outside the rates, energies are electronic ones, extrapolated to no smearing, with no zero-point, thermal or entropy terms and no spin–orbit coupling. They hold for this slab and coverage, and the slab's size wasn't varied for this case.", "The layer is one small, perfect patch, and its neighbours' rearranging adds noise to every energy. A molecule beside a gap, a step or an earlier loss may go much sooner. One that has made further bonds to the face or to its neighbours, which this layer leaves out, may go much later.", "These are calculated steps on ideal slabs, and no forecast of whether or where a film grows, even where the methods agree. A rule that we built on such steps called 22 of 50 published cases of selective deposition rightly (44%), where always saying “no selectivity” gets 25."], "doubts": ["Some of these results are doubtful; see the notes after them."], "reactions": [{"sort": "the group's replacement by the co-reactant", "equation": "C₄H₉S* + H₂ → BuSH + H*", "reacting_bonds": {"where_the_path's_search_began": "at a W atom bonded to one S and ten W, for the first molecule that was tried", "bonds_to_form": ["H212–S173"], "bonds_to_break": ["H211–H212"], "pairs_that_the_search_drew_together": ["H211–W74"], "bonds_free_to_break_or_stay": ["S173–W70", "S173–W74", "S173–W79"]}, "outcome": "Two saddles were found on the path.", "doubts": ["Some of these results are doubtful; see the notes after them."], "values": [{"quantity": "energy of the highest saddle, from the reactants apart", "eV": {"optB88-vdW": 0.87, "rev-vdW-DF2": 0.84, "RPBE": 1.42}}, {"quantity": "largest rise to a saddle on the path itself, between the two states that give it in r²SCAN+rVV10", "definition": "The energy of saddle 2 less that of intermediate 1. It's the path's largest rise from a minimum to a later saddle.", "eV": {"r²SCAN+rVV10": 1.89, "optB88-vdW": 1.66, "rev-vdW-DF2": 1.72, "RPBE": 1.68}, "agreement": "The slab's 3 methods with dispersion span 0.23 eV, or 12% of r²SCAN+rVV10's value."}, {"quantity": "reaction energy with all the products on the surface, from the reactants apart"}, {"quantity": "reaction energy with the by-product in the gas, from the reactants apart", "eV": {"optB88-vdW": 2.34, "rev-vdW-DF2": 2.11, "RPBE": 0.39}}, {"quantity": "desorption energy of the by-product, which includes the surface's relaxation afterwards, with no barrier searched for"}], "states": [{"state": "the path's start", "is": "a minimum", "energy_eV": 0.55, "lengths_Å": {"H212–S173": 3.02, "H211–H212": 0.74, "H211–W74": 3.03, "S173–W70": 2.58, "S173–W74": 2.46, "S173–W79": 2.41}}, {"state": "saddle 1", "is": "a saddle", "lengths_Å": {"H212–S173": 2.49, "H211–H212": 0.76, "H211–W74": 2.4, "S173–W70": 2.56, "S173–W74": 2.5, "S173–W79": 2.36}, "angles_deg": {"H211–H212–S173": 114, "W70–S173–H212": 121, "W74–S173–H212": 61, "W79–S173–H212": 123}, "imaginary_wavenumber_per_cm": 395, "bonded_neighbours_Å": {"W70": "S131 2.49, S173 2.56, 10 W at 2.68 to 3.25", "W74": "S173 2.50, 10 W at 2.72 to 3.18", "W79": "S173 2.36, 10 W at 2.63 to 3.18", "S173": "C172 1.86, W79 2.36, W74 2.50, W70 2.56", "H211": "H212 0.76", "H212": "H211 0.76"}, "bader_charges_e": {"W70": 0.36, "W74": 0.21, "W79": 0.26, "S173": -0.64, "H211": -0.03, "H212": -0.04}, "work_function_eV": 2.47}, {"state": "intermediate 1", "is": "a minimum", "energy_eV": -1.2, "lengths_Å": {"H212–S173": 3.09, "H211–H212": 2.7, "H211–W74": 1.88, "S173–W70": 2.64, "S173–W74": 2.46, "S173–W79": 2.41}, "bonded_neighbours_Å": {"W70": "S131 2.49, S173 2.64, 10 W at 2.68 to 3.22", "W74": "H211 1.88, H212 1.96, S173 2.46, 10 W at 2.70 to 3.22", "W79": "S173 2.41, 10 W at 2.66 to 3.17", "S173": "C172 1.86, W79 2.41, W74 2.46, W70 2.64", "H211": "W74 1.88, W73 2.00, W69 2.03", "H212": "W78 1.90, W74 1.96, W77 2.04"}, "bader_charges_e": {"W70": 0.35, "W74": 0.47, "W79": 0.26, "S173": -0.61, "H211": -0.46, "H212": -0.47}, "work_function_eV": 2.49, "dipole_e_Å": 2.1, "other_bonds_since_the_reactants": "W69–H211, W73–H211, W74–H212, W77–H212 and W78–H212 formed"}, {"state": "saddle 2", "is": "a saddle", "energy_eV": 0.68, "lengths_Å": {"H212–S173": 1.37, "H211–H212": 2.33, "H211–W74": 1.88, "S173–W70": 3.12, "S173–W74": 3.15, "S173–W79": 2.46}, "angles_deg": {"H211–H212–S173": 145, "W70–S173–H212": 81, "W74–S173–H212": 53, "W79–S173–H212": 108}, "imaginary_wavenumber_per_cm": 52, "bonded_neighbours_Å": {"W70": "S131 2.47, 10 W at 2.66 to 3.18", "W74": "H211 1.88, 10 W at 2.66 to 3.17", "W79": "S173 2.46, 10 W at 2.68 to 3.17", "S173": "H212 1.37, C172 1.85, W79 2.46", "H211": "W74 1.88, W69 2.01, W73 2.05", "H212": "S173 1.37"}, "bader_charges_e": {"W70": 0.27, "W74": 0.18, "W79": 0.2, "S173": -0.13, "H211": -0.49, "H212": -0.02}, "work_function_eV": 2.46, "other_bonds_since_the_reactants": "W69–H211 and W73–H211 formed"}, {"state": "the path's end", "is": "a minimum", "lengths_Å": {"H212–S173": 1.35, "H211–H212": 3.34, "H211–W74": 1.89, "S173–W70": 3.35, "S173–W74": 3.68, "S173–W79": 2.49}, "bonded_neighbours_Å": {"W70": "S131 2.48, 10 W at 2.66 to 3.18", "W74": "H211 1.89, 10 W at 2.64 to 3.17", "W79": "S173 2.49, 10 W at 2.67 to 3.21", "S173": "H212 1.35, C172 1.84, W79 2.49", "H211": "W74 1.89, W69 2.00, W73 2.05", "H212": "S173 1.35"}, "bader_charges_e": {"W70": 0.24, "W74": 0.15, "W79": 0.19, "S173": -0.09, "H211": -0.49, "H212": 0.0}, "work_function_eV": 2.45, "dipole_e_Å": 2.13, "other_bonds_since_the_reactants": "W69–H211 and W73–H211 formed"}, {"state": "the surface after the step", "is": "a minimum", "lengths_Å": {"H211–W74": 1.9}, "bonded_neighbours_Å": {"W70": "S131 2.45, 10 W at 2.65 to 3.21", "W74": "H211 1.90, 10 W at 2.65 to 3.17", "W79": "10 W at 2.65 to 3.16", "H211": "W74 1.90, W69 2.00, W73 2.03"}, "bader_charges_e": {"W70": 0.23, "W74": 0.12, "W79": 0.0, "H211": -0.49}, "work_function_eV": 2.52, "dipole_e_Å": 2.08, "other_bonds_since_the_reactants": "W69–H211 and W73–H211 formed"}, {"state": "the leaving gas", "is": "a molecule of C₄H₁₀S", "lengths_Å": {"H212–S173": 1.34}, "bonded_neighbours_Å": {"S173": "H212 1.34, C172 1.82", "H212": "S173 1.34"}, "bader_charges_e": {"S173": 0.0, "H212": -0.06}, "homo_lumo_gap_eV": {"r²SCAN+rVV10": 5.37}}], "vibrations_at_its_top": {"method": "r²SCAN+rVV10, harmonic, with imaginary wavenumbers written as negative", "moving_atoms": "C4H11SW", "zero_point_energy_less_the_reactants_eV": 0.1, "wavenumbers_per_cm": [3929, 3088, 3083, 3081, 3046, 3026, 3012, 3010, 3004, 2994, 1496, 1487, 1481, 1467, 1433, 1393, 1368, 1322, 1303, 1288, 1210, 1183, 1103, 1064, 1031, 1020, 895, 892, 760, 718, 688, 644, 572, 414, 394, 366, 342, 276, 251, 246, 183, 157, 149, 145, 140, 134, 121, 110, 86, 59, -402]}, "positions_Å": {"saddle 1": "W70 4.62 7.62 12.81; W74 7.34 6.01 12.74; W79 7.17 8.78 12.58; C169 6.88 7.44 19.83; C170 7.43 8.10 18.57; C171 6.80 7.56 17.29; C172 7.34 8.24 16.05; S173 6.53 7.58 14.51; H174 5.80 7.59 19.90; H175 7.05 6.36 19.81; H176 7.34 7.85 20.73; H177 8.51 7.96 18.52; H178 7.27 9.18 18.62; H179 6.97 6.47 17.22; H180 5.71 7.68 17.34; H181 8.40 8.07 15.89; H182 7.17 9.32 16.06; H211 7.33 4.84 14.83; H212 7.61 5.45 15.19", "the surface after the step": "W69 4.85 4.91 12.66; W70 4.66 7.65 12.72; W73 7.54 3.24 12.66; W74 7.34 6.05 12.60; W79 7.11 8.69 12.62; H211 6.56 4.69 13.68"}, "notes_on_the_results": {"doubts": ["The path's start lies 0.55 eV above the reactants apart. No path up to it was converged, so a higher saddle may lie there.", "Another proposed path, which might be lower, came to nothing in DFT. The path has a hump, at which no saddle was found."]}}], "notes_on_the_results": {"doubts": ["The layer is crowded, in that its weakest molecule gains 0.6 eV less than a lone one in r²SCAN+rVV10. Any one molecule's loss can relieve that, so a fast loss may only thin the layer.", "No bound state of the whole molecule was found."]}, "run_times": ["r²SCAN+rVV10 relaxation, with the learned potential PET-MAD choosing the steps, 5 runs (197 to 212 atoms): 211 to 583 s each on 16 vCPUs (AMD EPYC, Intel Xeon).", "r²SCAN+rVV10 single point, with a search for lower electronic states, 10 runs (197 to 212 atoms): 1,327 to 4,102 s each on 16 vCPUs (AMD EPYC, Intel Xeon).", "r²SCAN+rVV10 relaxation of a molecule in the DFT code, with the learned potential PET-MAD choosing the steps, 2 runs (2 to 15 atoms): 15 to 61 s each on 8 vCPUs (AMD EPYC, Intel Xeon).", "r²SCAN+rVV10 single point of a molecule in the DFT code, with a search for lower electronic states, 2 runs (2 to 15 atoms): 15 to 70 s each on 8 vCPUs (AMD EPYC, Intel Xeon).", "search for the step's paths with the learned potential PET-MAD and D3(BJ) (212 atoms): 5,451 s on 32 vCPUs (Intel Xeon).", "r²SCAN+rVV10 search for saddles and their ends in the DFT code, with the learned potential PET-MAD choosing the steps, 3 runs (212 atoms): 3,024 to 20,420 s each on 16 vCPUs (AMD EPYC).", "anneals by molecular dynamics, and relaxations with a learned potential, and not DFT (197 atoms): 19 s on one shared H100.", "rev-vdW-DF2 single point of a molecule in the DFT code, with a search for lower electronic states, 2 runs (2 to 15 atoms): 9 to 48 s each on 8 vCPUs (AMD EPYC, Intel Xeon).", "optB88-vdW single point of a molecule in the DFT code, with a search for lower electronic states, 2 runs (2 to 15 atoms): 10 to 49 s each on 8 vCPUs (AMD EPYC, Intel Xeon).", "RPBE single point of a molecule in the DFT code, with a search for lower electronic states, 2 runs (2 to 15 atoms): 5 to 28 s each on 8 vCPUs (AMD EPYC, Intel Xeon).", "rev-vdW-DF2 single point, with a search for lower electronic states (210 atoms): 557 s on 16 vCPUs (Intel Xeon).", "optB88-vdW single point, with a search for lower electronic states (210 atoms): 595 s on 16 vCPUs (AMD EPYC).", "RPBE single point, with a search for lower electronic states (210 atoms): 673 s on 16 vCPUs (AMD EPYC).", "rev-vdW-DF2 single points on 6 structures in the DFT code, with a search for lower electronic states (212 atoms): 11,214 s on 16 vCPUs (Intel Xeon).", "optB88-vdW single points on 6 structures in the DFT code, with a search for lower electronic states (212 atoms): 3,286 s on 16 vCPUs (AMD EPYC).", "RPBE single points on 6 structures in the DFT code, with a search for lower electronic states (212 atoms): 4,182 s on 16 vCPUs (Intel Xeon).", "r²SCAN+rVV10 force constants by finite differences in the DFT code, 8 runs (197 to 212 atoms): 528 to 4,403 s each on 16 vCPUs (AMD EPYC, Intel Xeon).", "r²SCAN+rVV10 force constants by finite differences in the DFT code, 2 runs (2 to 15 atoms): 29 to 632 s each on 8 vCPUs (AMD EPYC, Intel Xeon)."]}